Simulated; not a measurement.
{"formula": "Hf2InB", "space_group": "P6_3/mmc", "property": "relaxed structure and formation energy", "method": {"name": "r²SCAN", "program": "dft", "known_error": "On alloys and other crystals with few anions or none in our tests, it missed measured formation enthalpies by 0.05 eV per atom and volumes by 1.5% on average. Its competing phases and elements may have used any of our builds. Put on one zero, their energies agreed within 0.13 meV per atom in nine of ten, but about one magnetic run in fifty ended in another state."}, "notes": ["A learned potential took the relaxation's first steps, and DFT finished it. No distortion of lower symmetry was looked for, except any that an order of spins or orbitals brings, so the crystal may be unstable against one.", "The values with spin–orbit coupling rest on a further run, with no atom moved. All the others leave it out.", "The hull is built from a list of measured and predicted phases of these elements, in the same method. Most of those were relaxed by a learned potential and then loosely by DFT, which in a few left the potential's cell as it was.", "In our tests the cohesive energies of 22 transition metals missed by 0.4 eV per atom on average, and a compound carries its elements' errors in proportion.", "The states at the Fermi level are averaged over about 0.1 eV.", "Our list of phases has no other structure of this formula, so none was compared."], "structure": {"cell": {"a": 3.407, "c": 15.11}, "sites": [["Hf", "4f", "1/3", "2/3", 0.5839], ["In", "2c", "1/3", "2/3", 0.25], ["B", "2a", 0, 0, 0]], "relaxed_in": "r²SCAN", "before_relaxation": {"source": "a calculated one, made by putting other elements into a structure from the Materials Project or the Crystallography Open Database and relaxing it with the learned potential PET-OMat", "space_group": "P6_3/mmc", "cell": {"a": 3.411, "c": 15.16}, "sites": [["Hf", "4f", "1/3", "2/3", 0.5839], ["In", "2c", "1/3", "2/3", 0.25], ["B", "2a", 0, 0, 0]]}}, "values": {"formation_energy_eV_per_atom": -0.512, "energy_above_hull_meV_per_atom": 60, "cohesive_energy_eV_per_atom": 5.84, "band_gap_eV": 0.0, "states_at_fermi_level_per_eV_per_atom": 0.48, "unenhanced_sommerfeld_coefficient_mJ_per_K2_per_mol_of_atoms": 1.14, "density_g_per_cm3": 10.55, "volume_Å3_per_atom": 18.98, "magnetic_order": "none", "formation_energy_with_spin_orbit_eV_per_atom": -0.516, "band_gap_with_spin_orbit_eV": 0.0, "states_at_fermi_level_with_spin_orbit_per_eV_per_atom": 0.48, "dimensions_of_bonding": 3, "is_polar": false, "nearest_neighbours_Å": {"Hf–B": 2.34, "Hf–In": 3.19}, "neighbours": {"Hf": "3 B at 2.34 Å, 3 In at 3.19 Å and 9 Hf (3 at 3.21 and 6 at 3.41 Å)", "In": "6 Hf at 3.19 Å and 6 In at 3.41 Å [anticuboctahedron]", "B": "6 Hf at 2.34 Å [BHf₆ octahedron, angles 87 to 93°]"}, "lowest_mixture_of_other_formulas": [{"formula": "Hf2InB2", "space_group": "P-6m2", "share_of_atoms": 0.536, "formation_energy_eV_per_atom": -0.781, "structure_is_from": "our own calculations"}, {"formula": "Hf5In3B", "space_group": "P6_3/mcm", "share_of_atoms": 0.321, "formation_energy_eV_per_atom": -0.396, "structure_is_by_analogy": true}, {"formula": "Hf3In", "space_group": "I4/mmm", "share_of_atoms": 0.143, "formation_energy_eV_per_atom": -0.185, "structure_is_by_analogy": true}], "energy_above_that_mixture_meV_per_atom": 60}, "notes_on_the_results": {"notes": ["The formation energy is relative to hcp Hf, tetragonal In and α-rhombohedral B.", "No lower state came from starting with parallel spins."]}, "run_times": {"relaxation_and_ground_state": ["r²SCAN single point, 5 runs (8 atoms): from 4 s (300 k-points, light settings) to 27 s (98 k-points, spin-polarised) on 4 vCPUs (Intel Xeon), summing to 86 s.", "r²SCAN relaxation (8 atoms, 363 k-points, 5 steps): 10 s on 4 vCPUs (Intel Xeon 6975P-C).", "r²SCAN single point with band energies (8 atoms, 432 k-points, bands at 144 k-points): 23 s on 4 vCPUs (Intel Xeon Platinum 8375C).", "r²SCAN single point with density of states (8 atoms, 162 k-points, 1,296-point k-mesh for the density of states): 8 s on 4 vCPUs (AMD EPYC 9R45).", "r²SCAN+SOC single point with density of states (8 atoms, 162 k-points, 1,296-point k-mesh for the density of states): 91 s on 4 vCPUs (Intel Xeon Platinum 8488C).", "Together these used 15 vCPU-minutes."]}}